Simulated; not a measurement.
{"title": "Selective deposition: a molecule's loss from a full layer of CF₃COOH [trifluoroacetic acid] on amorphous Si₃N₄ with 4.3 NH₂ and 4.3 NH per nm², by H₂ [hydrogen]", "notation": "A star marks what is bound to the surface. Where an atom or a bond is called the face's, it may be the layer's.", "scope": "Only a few sorts of loss were searched, and “the by-product” is whatever leaves the layer. No other isomer of what leaves was searched.", "series": [{"series": "Selective deposition: a molecule's loss from a layer of CF₃COOH [trifluoroacetic acid] on each surface, by H₂ [hydrogen]", "what_changes": "the surface"}, {"series": "Selective deposition: a molecule's loss from a layer of each inhibitor on amorphous Si₃N₄ with 4.3 NH₂ and 4.3 NH per nm², by H₂ [hydrogen]", "what_changes": "the inhibitor"}, {"series": "Selective deposition: a molecule's loss from a layer of CF₃COOH [trifluoroacetic acid] on amorphous Si₃N₄ with 4.3 NH₂ and 4.3 NH per nm², by each co-reactant", "what_changes": "the co-reactant"}], "method": {"slab": "The slab was cut from a glass that learned NEP potentials quenched from the melt, and that r²SCAN+rVV10 relaxed to zero stress. Its lower part is held, and the cut bonds there are capped with H. The learned PET-MAD-S 1.6 annealed both the glass and the slab's top, and r²SCAN+rVV10 then chose among several forms. It carries a layer of C₂O₂F₃ from CF₃COOH, held by O–Si bonds, in place of some of the face's NH₂ (CF₃COOH + NH₂* → C₂O₂F₃* + NH₃), with 4 in the cell, or 3.4 per nm². Learned potentials proposed that packing, and it's full by our own criterion. For each sort of loss up to three molecules were tried, from the half that the potential finds better held (or the nearest pairs, for a disulfide), and the easiest is given. A weaker one may go sooner, and the last ones later. For this record DFT relaxed all but the 39 held atoms of the slab's 121 (Si₃₁C₈H₂₀N₄₂O₈F₁₂), in a periodic cell of 10.73 by 10.87 Å at 87° (1.16 nm²) that is 27.5 Å high.", "dft": "Plane-wave PAW DFT, with a cutoff of 570 eV (around which the plane waves fade out), the Γ point alone, Gaussian smearing of 0.01 eV and a dipole correction. Each gas is one molecule in a box, at the same cutoff. Structures were converged on r²SCAN+rVV10's own forces, to 0.03 eV/Å unless a doubt says otherwise, by our optimiser, in which a learned potential only chooses the next point. Each energy is then a single point with a search for lower electronic states, magnetic ones included. The values in HSE06-D3(BJ), optB88-vdW, rev-vdW-DF2 and ωB97M-V are such single points on r²SCAN+rVV10's structures, and not those methods' own minima or saddles.", "search_for_poses": "The bound state is the lowest unreacted one that the searches for reactions met, so only places near the reacting sites were tried.", "search_for_reactions": "The sorts of reaction were chosen by rule, from the molecule's groups and the face's sites. Each was searched with the potential PET-MAD (PET-MAD-S 1.6, learned from r²SCAN without spin), with D3(BJ) added, from many docked starts at a few sites of each kind, by climbing from half-made bonds and by driving them. DFT followed the likeliest paths of the likeliest sorts, going by their tops and by how firmly their products are held. A product is its own path's, and a lower one may lie at another site. A saddle has a negative curvature in DFT, and was followed down on both sides. No barrier was searched for between the gas, the bound state and a path's own start. A lower path, or another reaction altogether, may exist.", "warnings": "The optimiser's points go through the program's interface for dynamics, which can warn of a trajectory's energy whenever the search jumps to an unrelated structure. A real change of electronic state at a given structure shows against its single point, and is then listed as a doubt.", "states": "All of these are r²SCAN+rVV10's, unless a key names another method. An atom's number is its place in the cell, and a bonded neighbour is any atom within about 1.3 times the sum of the covalent radii, which at a saddle can be a mere contact. Energies count from the surface before the step, with any arriving gas far away. An imaginary wavenumber is from DFT's curvature along a direction that the optimiser's model gave, so its size is a lower limit. A slab's gap and edges are those of the whole thin slab at its k-points, surface states and underside included, so they aren't the material's own. Where a molecule has no bound empty level, its LUMO is a state of its box. The dipole is the whole cell's, and is positive where its positive end is on top. Lists of vibrations hold the other atoms still, and so can give a smaller imaginary one. Positions are those of the molecule and the atoms that hold it, with the vacuum along +z."}, "known_errors": ["This method's transition states missed our check against measurements: r²SCAN+rVV10 put 18 of 19, mostly of small molecules on silicon and metals, lower against the gas than experiments do, and was off by 0.38 eV on average (76% of their mean size, or 3.7 decades in a rate at 250 °C), and rev-vdW-DF2 by 0.30 eV (59%). A second check judged r²SCAN+rVV10's mean errors by pass marks that we fixed beforehand. Its measurements are mostly of small molecules, and its desorptions mostly of weakly bound ones, near 200 K. The 55 free-energy barriers to desorption from metals were 22% off, mostly too high, which passes, but is no better than guessing one value for all (rev-vdW-DF2 was 30% off, mostly too low, and misses). Without Au and Ag r²SCAN+rVV10's error is 32%, which would miss. The 31 on bare oxides and graphite were 18% off, which passes (rev-vdW-DF2 was 29% off, and misses). The 20 prefactors of desorption were 1.5 decades off, mostly too high, which only just passes, but is no better than guessing one value for all. The 16 free-energy barriers to a first reaction on metals were 26% off, mostly too low, which misses (rev-vdW-DF2 was 26% off, mostly too low, and misses). The 14 free-energy barriers to a layer's decomposition on metals were 51% off, mostly too high, which misses, and is no better than guessing one value for all (rev-vdW-DF2 was 50% off, and misses). The worst was four times too high, in a perfect layer that left its fragments no free site, and 3 more layers gave no value. The 10 chances that a precursor reacts at a collision were 4.2 decades off, too high in 8, which misses, and is no better than guessing one value for all (rev-vdW-DF2 was 4.0 decades off, too high in 8, and misses). About half of those references are our estimates from the dose that saturates a face, whereas the calculation is for its best site. The 12 chances that H₂ or CH₄ reacts at a collision with a metal were 1.6 decades off, too high in 12, which passes (rev-vdW-DF2 was 1.0 decades off, too high in 10, and passes). The 43 full layers' densities were 27% off, which misses. On metals the outcome was right for 42 of 43 molecules that react on heating, and 18 of 27 that leave whole, which misses. Another 5 of its slowest cases hadn't ended. No rate was checked for a precursor of Mo, Ru or Hf, on a native oxide, or for any precursor on a layer.", "Outside the rates, energies are electronic ones, extrapolated to no smearing, with no zero-point, thermal or entropy terms and no spin–orbit coupling. They hold for this slab and coverage, and the slab's size wasn't varied for this case.", "The layer is one small, perfect patch, and its neighbours' rearranging adds noise to every energy. A molecule beside a gap, a step or an earlier loss may go much sooner. One that has made further bonds to the face or to its neighbours, which this layer leaves out, may go much later.", "These are calculated steps on ideal slabs, and no forecast of whether or where a film grows, even where the methods agree. A rule that we built on such steps called 22 of 50 published cases of selective deposition rightly (44%), where always saying “no selectivity” gets 25.", "The Si₃N₄ slab isn't in its lowest form. The values here count from the slab as it was prepared, unless they say otherwise."], "doubts": ["This is one patch of 1.2 nm² of one glass, whose sites differ from each other and from other patches'. Its top has tetrahedra that share an edge, which may be unusually reactive.", "Some of these results are doubtful; see the notes after them."], "binding": {"value": {"quantity": "adsorption energy, which is negative where it binds. With its sign turned it's the barrier to desorption, if none lies in the way of adsorption", "eV": {"r²SCAN+rVV10": -0.1, "HSE06-D3(BJ)": -0.12, "optB88-vdW": -0.16, "rev-vdW-DF2": -0.12, "ωB97M-V": -0.13}, "agreement": "The slab's 5 methods with dispersion agree on the sign, and span 0.06 eV, or 60% of r²SCAN+rVV10's value."}, "held_by": "no bond or hydrogen bond, going by distances", "shortest_distances_Å": {"its H to the face's H": 2.41}, "states": {"the surface alone": {"bonded_neighbours_Å": {"H87": "N68 1.01"}, "bader_charges_e": {"H87": 0.43}, "gap_eV": {"r²SCAN+rVV10": 3.69, "HSE06-D3(BJ)": 4.8}, "band_edges_from_the_vacuum_eV": {"r²SCAN+rVV10": {"highest_filled": -6.64, "lowest_empty": -2.95}, "HSE06-D3(BJ)": {"highest_filled": -7.31, "lowest_empty": -2.51}}, "dipole_e_Å": -0.87}, "the free molecule": {"bonded_neighbours_Å": {"H122": "H123 0.74", "H123": "H122 0.74"}, "bader_charges_e": {"H122": 0.0, "H123": 0.0}, "homo_lumo_gap_eV": {"r²SCAN+rVV10": 10.91, "HSE06-D3(BJ)": 11.49}}, "the bound molecule": {"bonded_neighbours_Å": {"H87": "N68 1.01", "H122": "H123 0.75", "H123": "H122 0.75"}, "bader_charges_e": {"H87": 0.43, "H122": -0.01, "H123": 0.01, "sum over the atoms from the gas": 0.0}, "gap_eV": {"r²SCAN+rVV10": 3.68, "HSE06-D3(BJ)": 4.79}, "dipole_e_Å": -0.86}}, "vibrations": {"method": "r²SCAN+rVV10, harmonic, with imaginary wavenumbers written as negative", "moving_atoms": "H2", "zero_point_energy_less_the_reactants_eV": 0.05, "wavenumbers_per_cm": [4369, 297, 206, 184, 109, 74]}, "positions_Å": "N68 -3.32 0.37 12.88; H87 -3.45 -0.17 13.72; H122 -2.33 0.01 16.01; H123 -1.84 -0.23 15.50"}, "reactions": [{"sort": "the group's replacement by the co-reactant", "equation": "C₂F₃O₂* + H₂ → CF₃COOH + H*", "reacting_bonds": {"where_the_path's_search_began": "at a Si atom bonded to three N and one O, for the first molecule that was tried", "bonds_to_form": ["H123–O117", "H122–Si71"], "bonds_to_break": ["H122–H123", "O115–Si71"]}, "outcome": "One saddle was found on the path.", "values": [{"quantity": "barrier, from the bound molecule to the highest saddle", "eV": {"r²SCAN+rVV10": 1.99, "HSE06-D3(BJ)": 2.0, "optB88-vdW": 2.0, "rev-vdW-DF2": 1.92, "ωB97M-V": 2.23}, "agreement": "The slab's 5 methods with dispersion span 0.31 eV, or 16% of r²SCAN+rVV10's value."}, {"quantity": "energy of the highest saddle, from the reactants apart", "eV": {"r²SCAN+rVV10": 1.89, "HSE06-D3(BJ)": 1.88, "optB88-vdW": 1.85, "rev-vdW-DF2": 1.8, "ωB97M-V": 2.1}, "agreement": "The slab's 5 methods with dispersion agree on the sign, and span 0.30 eV, or 16% of r²SCAN+rVV10's value."}, {"quantity": "reaction energy with all the products on the surface, from the reactants apart", "eV": {"r²SCAN+rVV10": 0.29, "HSE06-D3(BJ)": 0.11, "optB88-vdW": 0.22, "rev-vdW-DF2": 0.2, "ωB97M-V": 0.33}, "agreement": "The slab's 5 methods with dispersion agree on the sign, and span 0.22 eV, or 76% of r²SCAN+rVV10's value."}, {"quantity": "reaction energy with the by-product in the gas, from the reactants apart", "eV": {"r²SCAN+rVV10": 1.17, "HSE06-D3(BJ)": 0.94, "optB88-vdW": 1.16, "rev-vdW-DF2": 0.99, "ωB97M-V": 1.16}, "agreement": "The slab's 5 methods with dispersion agree on the sign, and span 0.23 eV, or 20% of r²SCAN+rVV10's value."}, {"quantity": "desorption energy of the by-product, which includes the surface's relaxation afterwards, with no barrier searched for", "eV": {"r²SCAN+rVV10": 0.88, "HSE06-D3(BJ)": 0.84, "optB88-vdW": 0.94, "rev-vdW-DF2": 0.79, "ωB97M-V": 0.83}, "agreement": "The slab's 5 methods with dispersion agree on the sign, and span 0.15 eV, or 17% of r²SCAN+rVV10's value."}], "states": [{"state": "the path's start", "is": "a minimum", "energy_eV": 0.11, "lengths_Å": {"H123–O117": 2.55, "H122–Si71": 3.21, "H122–H123": 0.74, "O115–Si71": 1.67}}, {"state": "the saddle", "is": "a saddle", "energy_eV": 1.89, "lengths_Å": {"H123–O117": 1.29, "H122–Si71": 1.7, "H122–H123": 0.94, "O115–Si71": 1.86}, "angles_deg": {"H122–H123–O117": 159, "H123–H122–Si71": 112, "O115–Si71–H122": 82}, "imaginary_wavenumber_per_cm": 786, "bonded_neighbours_Å": {"Si71": "H122 1.70, N70 1.78, N66 1.81, N58 1.83, O115 1.86", "O115": "C116 1.27, Si71 1.86", "O117": "C116 1.24", "H122": "H123 0.94, Si71 1.70", "H123": "H122 0.94"}, "bader_charges_e": {"Si71": 3.13, "O115": -1.34, "O117": -1.13, "H122": -0.5, "H123": 0.43}, "gap_eV": {"r²SCAN+rVV10": 3.33, "HSE06-D3(BJ)": 4.47}, "dipole_e_Å": -0.74}, {"state": "the path's end", "is": "a minimum", "energy_eV": 0.29, "lengths_Å": {"H123–O117": 1.02, "H122–Si71": 1.47, "H122–H123": 3.28, "O115–Si71": 4.28}, "bonded_neighbours_Å": {"Si71": "H122 1.47, N66 1.75, N70 1.78, N58 1.81", "O115": "C116 1.21", "O117": "H123 1.02, C116 1.30", "H122": "Si71 1.47", "H123": "O117 1.02"}, "bader_charges_e": {"Si71": 3.08, "O115": -1.24, "O117": -1.2, "H122": -0.69, "H123": 0.64}, "gap_eV": {"r²SCAN+rVV10": 3.6, "HSE06-D3(BJ)": 4.75}, "dipole_e_Å": -1.01}, {"state": "the surface after the step", "is": "a minimum", "lengths_Å": {"H122–Si71": 1.47}, "bonded_neighbours_Å": {"Si71": "H122 1.47, N66 1.76, N70 1.78, N58 1.81", "H122": "Si71 1.47"}, "bader_charges_e": {"Si71": 3.08, "H122": -0.7}, "gap_eV": {"r²SCAN+rVV10": 3.59, "HSE06-D3(BJ)": 4.73}, "band_edges_from_the_vacuum_eV": {"r²SCAN+rVV10": {"highest_filled": -6.48, "lowest_empty": -2.88}, "HSE06-D3(BJ)": {"highest_filled": -7.13, "lowest_empty": -2.4}}, "dipole_e_Å": -0.77}, {"state": "the leaving gas", "is": "a molecule of C₂HO₂F₃", "lengths_Å": {"H123–O117": 0.97}, "bonded_neighbours_Å": {"O115": "C116 1.19", "O117": "H123 0.97, C116 1.34", "H123": "O117 0.97"}, "bader_charges_e": {"O115": -1.18, "O117": -1.14, "H123": 0.61}, "homo_lumo_gap_eV": {"r²SCAN+rVV10": 5.75, "HSE06-D3(BJ)": 7.22}}], "vibrations_at_its_top": {"method": "r²SCAN+rVV10, harmonic, with imaginary wavenumbers written as negative", "moving_atoms": "C2H2F3O2Si", "zero_point_energy_less_the_reactants_eV": 0.13, "wavenumbers_per_cm": [2099, 1679, 1606, 1483, 1300, 1238, 1196, 1119, 1099, 873, 792, 738, 676, 601, 572, 522, 503, 473, 430, 409, 309, 281, 197, 177, 133, 70, 47, 32, 18, -763]}, "positions_Å": {"the saddle": "N58 -0.24 1.41 12.21; N66 2.16 2.65 12.51; N70 2.34 -0.05 13.36; Si71 1.22 1.33 13.31; O115 0.00 0.63 14.53; C116 0.17 0.56 15.78; O117 1.19 0.92 16.40; C118 -1.07 0.09 16.57; F119 -1.90 1.15 16.68; F120 -1.73 -0.87 15.92; F121 -0.76 -0.34 17.78; H122 1.73 2.19 14.69; H123 1.69 1.65 15.46", "the surface after the step": "N58 -0.25 1.35 12.25; N66 2.21 2.70 12.55; N70 2.34 -0.02 13.32; Si71 1.26 1.39 13.24; H122 0.84 1.75 14.60"}}], "rates": {"about": "Rates are by transition-state theory, from each named method's energies on r²SCAN+rVV10's structures, with a value for each temperature. The spread is the range of the methods' logarithms. rev-vdW-DF2 and optB88-vdW are close kin, so their agreement shows little. Gases are ideal, with their translation, rigid rotation, symmetry number and spin. Calculated vibrations are r²SCAN+rVV10's harmonic ones, of the whole molecule and of the surface's light atoms that it engages. A small imaginary one counts as real, and any under 50 cm⁻¹ is raised to that. Every site is taken to cover 0.2 nm², to match the calculated one, to ignore its neighbours and to trap each molecule that strikes it while it's empty. Desorption follows from that by detailed balance. “At once” marks a constant over kT/h, about 10¹³ s⁻¹, where this theory fails and no spread is given. A reaction's rate is how fast an unreacted site is converted for good, if that were its only reaction. A layer's group that leaves as a molecule counts as lost only once it's in the gas. The rate includes the wait for a molecule, so it can't exceed the collisions, and methods that all reach that limit may still differ on the barrier. Tunnelling, other conformers and a weakly bound molecule's free gliding are left out, so the spread isn't the whole error. These are single steps on an ideal face, and not rates of growth.", "celsius": [150, 250, 350, 450], "gas_pressure_Pa": 10, "log10_collisions_with_a_site_per_second": [5.3, 5.2, 5.2, 5.1], "the_whole_molecule": {"vibrations": "calculated", "entropy_of_adsorption_J_per_mol_K_at_250_C_and_1_bar": -69, "desorption": {"log10_prefactor_per_second_at_250_C": 12.6, "arrhenius_activation_energy_eV_at_250_C": {"r²SCAN+rVV10": 0.01, "rev-vdW-DF2": 0.03, "optB88-vdW": 0.06, "HSE06-D3(BJ)": 0.03, "ωB97M-V": 0.04}, "log10_rate_constant_per_second": {"r²SCAN+rVV10": [12.5, 12.5, 12.5, 12.5], "rev-vdW-DF2": [12.3, 12.4, 12.4, 12.4], "optB88-vdW": [11.8, 12.0, 12.1, 12.1], "HSE06-D3(BJ)": [12.2, 12.3, 12.4, 12.4], "ωB97M-V": [12.2, 12.3, 12.3, 12.3], "spread": [0.7, 0.5, 0.4, 0.4]}}, "log10_share_of_sites_taken_if_it_did_not_react": {"r²SCAN+rVV10": [-7.2, -7.3, -7.3, -7.4], "rev-vdW-DF2": [-7.0, -7.2, -7.2, -7.3], "optB88-vdW": [-6.6, -6.8, -6.9, -7.0], "HSE06-D3(BJ)": [-7.0, -7.1, -7.2, -7.2], "ωB97M-V": [-6.9, -7.1, -7.1, -7.2], "spread": [0.6, 0.5, 0.4, 0.4]}}, "reactions": [{"equation": "C₂F₃O₂* + H₂ → CF₃COOH + H*", "vibrations": "calculated", "over_its_transition_state_from_the_bound_molecule": {"log10_prefactor_per_second_at_250_C": 10.0, "arrhenius_activation_energy_eV_at_250_C": {"r²SCAN+rVV10": 1.98, "rev-vdW-DF2": 1.91, "optB88-vdW": 1.99, "HSE06-D3(BJ)": 1.98, "ωB97M-V": 2.22}, "log10_rate_constant_per_second": {"r²SCAN+rVV10": [-13.6, -9.1, -6.0, -3.8], "rev-vdW-DF2": [-12.8, -8.4, -5.4, -3.3], "optB88-vdW": [-13.7, -9.2, -6.1, -3.9], "HSE06-D3(BJ)": [-13.6, -9.1, -6.0, -3.8], "ωB97M-V": [-16.4, -11.4, -7.9, -5.5], "spread": [3.6, 3.0, 2.5, 2.2]}}, "log10_reverse_rate_constant_per_second": {"r²SCAN+rVV10": [-5.9, -2.4, -0.1, 1.6], "rev-vdW-DF2": [-5.9, -2.5, -0.1, 1.6], "optB88-vdW": [-6.1, -2.7, -0.3, 1.5], "HSE06-D3(BJ)": [-7.9, -4.0, -1.4, 0.4], "ωB97M-V": [-7.8, -4.0, -1.4, 0.5], "spread": [2.0, 1.6, 1.3, 1.2]}, "desorption_of_its_by_product": {"log10_prefactor_per_second_at_250_C": 17.1, "arrhenius_activation_energy_eV_at_250_C": {"r²SCAN+rVV10": 0.8, "rev-vdW-DF2": 0.71, "optB88-vdW": 0.87, "HSE06-D3(BJ)": 0.76, "ωB97M-V": 0.75}, "log10_rate_constant_per_second": {"r²SCAN+rVV10": [7.5, 9.3, 10.5, 11.4], "rev-vdW-DF2": [8.6, 10.2, 11.3, 12.1], "optB88-vdW": [6.7, 8.7, 10.0, 11.0], "HSE06-D3(BJ)": [8.0, 9.7, 10.9, 11.7], "ωB97M-V": [8.1, 9.8, 11.0, 11.8], "spread": [1.9, 1.5, 1.3, 1.1]}}, "log10_chance_that_a_colliding_molecule_reacts_before_it_leaves": {"r²SCAN+rVV10": [-26.0, -21.6, -18.5, -16.3], "rev-vdW-DF2": [-25.0, -20.8, -17.8, -15.7], "optB88-vdW": [-25.6, -21.2, -18.2, -16.0], "HSE06-D3(BJ)": [-25.9, -21.4, -18.4, -16.2], "ωB97M-V": [-28.6, -23.6, -20.2, -17.8], "spread": [3.6, 2.8, 2.4, 2.1]}, "log10_rate_per_site_per_second": {"r²SCAN+rVV10": [-20.8, -16.3, -13.3, -11.2], "rev-vdW-DF2": [-19.8, -15.5, -12.7, -10.6], "optB88-vdW": [-20.3, -16.0, -13.0, -10.9], "HSE06-D3(BJ)": [-20.6, -16.2, -13.2, -11.1], "ωB97M-V": [-23.3, -18.4, -15.1, -12.7], "spread": [3.5, 2.9, 2.4, 2.1]}}]}, "notes_on_the_results": {"doubts": ["The layer is crowded, in that its weakest molecule gains 0.5 eV less than a lone one in r²SCAN+rVV10. Any one molecule's loss can relieve that, so a fast loss may only thin the layer."]}, "run_times": ["r²SCAN+rVV10 relaxation, with the learned potential PET-MAD choosing the steps, 5 runs (115 to 123 atoms): 36 to 99 s each on 16 vCPUs (AMD EPYC, Intel Xeon).", "r²SCAN+rVV10 single point, with a search for lower electronic states, 8 runs (115 to 123 atoms): 40 to 175 s each on 16 vCPUs (AMD EPYC, Intel Xeon).", "r²SCAN+rVV10 relaxation of a molecule in the DFT code, with the learned potential PET-MAD choosing the steps, 2 runs (2 to 8 atoms): 11 to 24 s each on 8 vCPUs (AMD EPYC).", "r²SCAN+rVV10 single point of a molecule in the DFT code, with a search for lower electronic states, 2 runs (2 to 8 atoms): 14 to 111 s each on 8 vCPUs (AMD EPYC, Intel Xeon).", "search for the step's paths with the learned potential PET-MAD and D3(BJ) (123 atoms): 3,125 s on 32 vCPUs (AMD EPYC).", "r²SCAN+rVV10 search for saddles and their ends in the DFT code, with the learned potential PET-MAD choosing the steps (123 atoms): 490 s on 16 vCPUs (AMD EPYC).", "anneals by molecular dynamics, and relaxations with a learned potential, and not DFT (115 atoms): 58 s on one shared H100.", "rev-vdW-DF2 single point of a molecule in the DFT code, with a search for lower electronic states, 2 runs (2 to 8 atoms): 11 to 57 s each on 8 vCPUs (AMD EPYC, Intel Xeon).", "optB88-vdW single point of a molecule in the DFT code, with a search for lower electronic states, 2 runs (2 to 8 atoms): 9 to 53 s each on 8 vCPUs (AMD EPYC, Intel Xeon).", "HSE06-D3(BJ) single point of a molecule in the DFT code, with a search for lower electronic states, 2 runs (2 to 8 atoms): 13 to 95 s each on 8 vCPUs (AMD EPYC, Intel Xeon).", "ωB97M-V single point of a molecule in the DFT code, with a search for lower electronic states, 2 runs (2 to 8 atoms): 33 to 217 s each on 8 vCPUs (AMD EPYC, Intel Xeon).", "rev-vdW-DF2 single point, with a search for lower electronic states (121 atoms): 39 s on 16 vCPUs (AMD EPYC).", "optB88-vdW single point, with a search for lower electronic states (121 atoms): 33 s on 16 vCPUs (AMD EPYC).", "HSE06-D3(BJ) single point, with a search for lower electronic states (121 atoms): 15 s on one H100.", "ωB97M-V single point, with a search for lower electronic states (121 atoms): 34 s on one H100.", "rev-vdW-DF2 single points on 4 structures in the DFT code, with a search for lower electronic states (123 atoms): 168 s on 16 vCPUs (Intel Xeon).", "optB88-vdW single points on 4 structures in the DFT code, with a search for lower electronic states (123 atoms): 161 s on 16 vCPUs (AMD EPYC).", "HSE06-D3(BJ) single points on 4 structures in the DFT code, with a search for lower electronic states (123 atoms): 63 s on one H100.", "ωB97M-V single points on 4 structures in the DFT code, with a search for lower electronic states (123 atoms): 116 s on one H100.", "r²SCAN+rVV10 force constants by finite differences in the DFT code, 6 runs (115 to 123 atoms): 91 to 1,404 s each on 16 vCPUs (AMD EPYC, Intel Xeon).", "r²SCAN+rVV10 force constants by finite differences in the DFT code, 2 runs (2 to 8 atoms): 23 to 902 s each on 8 vCPUs (AMD EPYC, Intel Xeon)."]}